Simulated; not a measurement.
{"formula": "Ba4Au9Al13", "space_group": "P-6m2", "property": "relaxed structure and formation energy", "method": {"name": "r²SCAN", "program": "our DFT code", "known_error": "On alloys and other crystals with few anions or none in our tests, it missed measured formation enthalpies by 0.05 eV per atom and volumes by 1.5% on average. Its competing phases and elements may have used any of our builds. Put on one zero, their energies agreed within 0.13 meV per atom in nine of ten, but about one magnetic run in fifty ended in another state."}, "notes": ["The values with spin–orbit coupling rest on a further run, with no atom moved. All the others leave it out. In our tests on six compounds, our DFT code and VASP differed by 0.01 eV per atom on average in the coupling's effect on the formation energy.", "The hull is built from a list of measured and predicted phases of these elements, in the same method. Most of those were relaxed by a learned potential and then loosely by DFT, which in a few left the potential's cell as it was.", "In our tests the cohesive energies of 22 transition metals missed by 0.4 eV per atom on average, and a compound carries its elements' errors in proportion.", "The states at the Fermi level are averaged over about 0.1 eV.", "A label such as Ba1 counts that element's sites, in the structure's order.", "The formation energy is relative to bcc Ba, fcc Au and fcc Al.", "Our list of phases has no other structure of this formula, so none was compared."], "values": {"formation_energy_eV_per_atom": -0.595, "energy_above_hull_meV_per_atom": 19, "cohesive_energy_eV_per_atom": 3.89, "band_gap_eV": 0.0, "states_at_fermi_level_per_eV_per_atom": 0.39, "unenhanced_sommerfeld_coefficient_mJ_per_K2_per_mol_of_atoms": 0.92, "density_g_per_cm3": 8.15, "volume_Å3_per_atom": 20.95, "magnetic_order": "none", "formation_energy_with_spin_orbit_eV_per_atom": -0.626, "band_gap_with_spin_orbit_eV": 0.0, "states_at_fermi_level_with_spin_orbit_per_eV_per_atom": 0.38, "dimensions_of_bonding": 3, "is_polar": false, "nearest_neighbours_Å": {"Au–Al": 2.57, "Ba–Au": 3.33}, "neighbours": {"Ba1": "6 Au at 3.47 Å and 12 Al (6 at 3.53 and 6 at 3.62 Å)", "Ba2": "6 Au (2 at 3.33 and 4 at 3.47 Å) and 10 Al at 3.47 to 3.69 Å", "Au1": "5 Al (2 at 2.60, 2 at 2.64 and 1 at 2.68 Å) and 4 Ba at 3.47 Å", "Au2": "6 Al (2 at 2.70 and 4 at 2.77 Å), 2 Au at 2.97 Å and 2 Ba at 3.33 Å", "Au3": "7 Al (1 at 2.57, 4 at 2.67 and 2 at 2.73 Å) and 2 Ba at 3.47 Å", "Al1": "3 Au at 2.68 Å and 6 Ba at 3.47 Å", "Al2": "4 Au (2 at 2.64 and 2 at 2.73 Å), 4 Al at 3.12 Å and 4 Ba (2 at 3.53 and 2 at 3.64 Å) [distorted cuboctahedron]", "Al3": "5 Au (1 at 2.57 and 4 at 2.77 Å), 6 Al (2 at 2.85 and 4 at 3.22 Å) and 2 Ba at 3.69 Å", "Al4": "4 Au (1 at 2.60, 2 at 2.67 and 1 at 2.70 Å), 5 Al (1 at 2.75, 2 at 3.12 and 2 at 3.22 Å) and 3 Ba (2 at 3.48 and 1 at 3.62 Å)"}, "lowest_mixture_of_other_formulas": [{"formula": "BaAu2Al4", "space_group": "Pnma", "share_of_atoms": 0.538, "formation_energy_eV_per_atom": -0.553, "structure_is_from": "Alexandria"}, {"formula": "Ba2Au5Al5", "space_group": "Amm2", "share_of_atoms": 0.462, "formation_energy_eV_per_atom": -0.685, "structure_is_by_analogy": true}], "energy_above_that_mixture_meV_per_atom": 19}, "structure": {"cell": {"a": 11.964, "c": 4.393}, "sites": [["Ba", "1a", 0, 0, 0], ["Ba", "3k", 0.463, 0.537, 0.5], ["Au", "3j", 0.2042, 0.7958, 0], ["Au", "3j", 0.5839, 0.4161, 0], ["Au", "3k", 0.8701, 0.1299, 0.5], ["Al", "1c", "1/3", "2/3", 0], ["Al", "3k", 0.1332, 0.8668, 0.5], ["Al", "3k", 0.7459, 0.2541, 0.5], ["Al", "6l", 0.3236, 0.0468, 0]], "relaxed_in": "r²SCAN", "before_relaxation": {"source": "a guess, made by putting other elements into a known structure and scaling its cell", "space_group": "P-6m2", "cell": {"a": 12.056, "c": 4.26}, "sites": [["Ba", "1a", 0, 0, 0], ["Ba", "3k", 0.4605, 0.5395, 0.5], ["Au", "3j", 0.2119, 0.7881, 0], ["Au", "3j", 0.5778, 0.4222, 0], ["Au", "3k", 0.8806, 0.1194, 0.5], ["Al", "1c", "1/3", "2/3", 0], ["Al", "3k", 0.1341, 0.8659, 0.5], ["Al", "3k", 0.7492, 0.2508, 0.5], ["Al", "6l", 0.3234, 0.0404, 0]]}}, "notes_on_the_results": {"notes": ["DFT reaches this structure both by itself and after a learned potential has taken the relaxation's first steps. No distortion of lower symmetry was looked for, except any that an order of spins or orbitals brings, so the crystal may be unstable against one.", "No lower state came from starting with parallel spins."]}, "run_times": {"relaxation_and_ground_state": ["The learned potential PET-MAD, first guess at the structure, which DFT may not use (26 atoms): 13 s on 4 vCPUs (Intel Xeon).", "Our DFT code, r²SCAN single point, 3 runs (26 atoms): from 46 s (72 k-points, light settings) to 75 s (24 k-points, spin-polarised) on 4 vCPUs (Intel Xeon), summing to 3.2 min.", "Our DFT code, r²SCAN single point, 3 runs (26 atoms): from 24 s (275 k-points) to 31 s (72 k-points, spin-polarised, light settings) on 16 vCPUs (Intel Xeon), summing to 84 s.", "Our DFT code, r²SCAN relaxation, 2 runs (26 atoms): 16 s (63 k-points, 5 steps) and 26 s (144 k-points, 4 steps) on 16 vCPUs (Intel Xeon).", "Our DFT code, r²SCAN single point with band energies (26 atoms, 144 k-points, bands at 68 k-points): 46 s on 16 vCPUs (Intel Xeon).", "Our DFT code, r²SCAN single point with density of states (26 atoms, 63 k-points, 504-point k-mesh for the density of states): 48 s on 16 vCPUs (Intel Xeon).", "Our DFT code, r²SCAN+SOC single point with density of states (26 atoms, 63 k-points, 504-point k-mesh for the density of states): 2.5 min on 16 vCPUs (Intel Xeon).", "Together these used 1.9 vCPU-hours."]}}